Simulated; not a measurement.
{"formula": "Sc3RuIr2", "space_group": "P-3m1", "property": "Mössbauer parameters", "of": {"nucleus": "99Ru"}, "method": {"name": "r²SCAN", "program": "dft", "known_error": "In our tests its isomer shifts missed 11 measured ones by 0.06 mm/s on average, of a range of 1.9."}, "notes": ["The parameters are for atoms at rest. Velocities are for the γ ray of 89.4 keV. The coupling is eQVzz, for the excited level's tabulated quadrupole moment Q of +231 mb (Stone, IAEA, INDC(NDS)-0833, 2021).", "The isomer shift is against Ru metal, from the density at the nucleus by a straight line that is fitted to the measured shifts of 11 sites. Four of those are complex ions, which we calculated in salts of our own choice. We haven't compared this nucleus's calculated couplings with measured ones.", "Spin–orbit coupling is left out, which can move the gradients at and beside Ir. In our tests it moved some heavy elements' by next to nothing, and Bi's in Bi₂Se₃ by over half."], "values": {"sites": {"Ru": {"isomer_shift_mm_per_s": -0.22, "quadrupole_coupling_mm_per_s": 0.02, "Vzz_1e21_V_per_m2": 0.24, "asymmetry": 0, "Vzz_axis": "along c (towards a neighbouring Sc)"}}}, "structure": {"cell": {"a": 4.53, "c": 11.09}, "sites": [["Sc", "2c", 0, 0, 0.2482], ["Sc", "2d", "1/3", "2/3", 0.0829], ["Sc", "2d", "1/3", "2/3", 0.5848], ["Ru", "2d", "1/3", "2/3", 0.8325], ["Ir", "1a", 0, 0, 0], ["Ir", "1b", 0, 0, 0.5], ["Ir", "2d", "1/3", "2/3", 0.3336]], "relaxed_in": "r²SCAN", "starting_structure": "a calculated one from the Alexandria database"}, "ground_state": {"method": "r²SCAN", "program": "dft", "energy_above_hull_meV_per_atom": 0, "magnetic_order": "none"}, "notes_on_the_results": {"notes": ["By Löwdin's projections, Ru's d orbitals hold 7.60 electrons, and dxy + dx²−y² − (dxz + dyz)/2 − dz² is 0.00, with z along the axis of Vzz. These counts move charge from anions to cations, so they compare only between sites with like neighbours, and to about 0.03 electron. A positive imbalance makes Vzz more positive, but uneven p orbitals, which aren't counted, often outweigh it."]}, "run_times": {"this_property": ["r²SCAN single point with electric field gradients (12 atoms, 1,125 k-points): 12 s on 16 vCPUs (AMD EPYC).", "r²SCAN single point with electric field gradients (12 atoms, 605 k-points): 23 s on 4 vCPUs (AMD EPYC).", "r²SCAN single point (12 atoms, 605 k-points): 38 s on 4 vCPUs (AMD EPYC).", "Together these used 7.3 vCPU-minutes."]}}